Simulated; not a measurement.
{"formula": "YAgAl2", "space_group": "Cmcm", "property": "orbital make-up of the electronic states", "method": {"name": "r²SCAN, with Löwdin's projections of the states", "program": "our DFT code", "known_error": "In our tests on 61 crystals, our DFT code and VASP agreed within 0.05 eV on a centre and 1 point on a share nine times in ten, but another choice of orbitals often changes a share by 10 to 60% of itself, and typically moves a centre by 0.1 eV, or by 0.3 for an early metal's d and 0.7 for a metal's p."}, "notes": ["Our DFT code projects the states on free atoms' orbitals, made orthogonal by Löwdin's method, and our own script averages over energy, so counts and shares are approximate.", "A shell's centre is the mean energy of the middle 80% of its filled states, over all its element's atoms, and its marks are the means around their 10% and 90% points. Its count includes its share of the bonds, so a formally empty shell has one too.", "Energies are from the Fermi level, and states are counted down to −12 eV, or −17 for Y 4d and Al 3p. A shell may have gaps between its marks, so its centre is a mean and needn't be a level. Weight in a distant band can pull a mark far out, and the centre too.", "Densities of states are of both spins, and are converged to about 5%, except beside narrow peaks and in dips. Those at the Fermi level are averaged over about 0.1 eV, so beside a steep edge they take in its tail.", "The rest of the states lies in shells that aren't named, such as most elements' outer s, or in no orbital, as between the atoms. Most metals' empty p shells aren't projected on, so their neighbours' counts and shares take in part of that weight.", "The d shell of Y is wide enough to take in part of the neighbours' states, so its weight in the filled states and at the Fermi level can be too high."], "values": {"filled_shells": {"Y 4d": {"electrons_per_atom": 2.2, "centre_eV": -2.35, "lower_mark_eV": -6.3, "upper_mark_eV": -0.4}, "Ag 4d": {"electrons_per_atom": 9.7, "centre_eV": -5.94, "lower_mark_eV": -6.6, "upper_mark_eV": -5.0}, "Al 3p": {"electrons_per_atom": 2.4, "centre_eV": -3.03, "lower_mark_eV": -6.7, "upper_mark_eV": -0.8}}, "states_at_the_fermi_level_per_eV_per_atom": 0.39, "mean_states_per_eV_per_atom_in_ranges_from_the_fermi_level": {"−1.5 to 0 eV": 0.42, "−0.3 to 0 eV": 0.3, "0 to 0.3 eV": 0.41, "0 to 1.5 eV": 0.43}, "shares_at_the_fermi_level_percent": {"Y 4d": 48, "Al 3p": 34, "Ag 4d": 6, "the rest": 12}, "states_at_the_fermi_level_per_eV_per_atom_of_its_element": {"Y 4d": 0.75, "Ag 4d": 0.089, "Al 3p": 0.27}}, "structure": {"cell": {"a": 4.492, "b": 10.361, "c": 6.773}, "sites": [["Y", "4c", 0, 0.0838, 0.25], ["Ag", "4c", 0, 0.7936, 0.25], ["Al", "8f", 0, 0.3758, 0.0537]], "relaxed_in": "r²SCAN", "starting_structure": "a calculated one from the Alexandria database"}, "ground_state": {"method": "r²SCAN", "program": "our DFT code", "energy_above_hull_meV_per_atom": 48, "magnetic_order": "none"}, "notes_on_the_results": {"notes": ["Within 1.5 eV of the Fermi level the density of states, per eV and atom and averaged over about 0.1 eV, is highest (0.62) at −1.05 eV. It stays above half of that from −2.33 to −0.58 eV, which reaches beyond those 1.5 eV. Within 1.5 eV of the Fermi level it is lowest (0.25) at −0.25 eV.", "The remaining notes are on the crystal's structure and ground state.", "Another structure of this formula, one built by analogy with a form of PrAgAl₂, in space group R-3m, lies 30 meV per atom below the crystal."]}, "run_times": {"this_property": ["Our DFT code, r²SCAN single point with density of states (8 atoms, 486 k-points, 2,560-point k-mesh for the density of states): 22 s on 16 vCPUs (AMD EPYC)."]}}